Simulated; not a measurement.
{"material": "amorphous Ta₅₄Al₂₉Ti₁₇ oxide", "nominal_atomic_percent": {"Al": 9.28, "O": 68.0, "Ta": 17.28, "Ti": 5.44}, "how_its_cells_were_made": "The learned potential PET-MAD-S 1.6 cooled 6 melts of about 99 atoms (starting temperature 4000 to 4500 K) at 88 to 99 K/ps, with its pressure corrected to DFT's, to 45% of their starting temperature, and then to 300 K in a few ps. VASP, in r²SCAN+rVV10 without spin, then relaxed each glass's atoms and volume at 0 K. Springs kept the hot anions from pairing. So fast a quench leaves more disorder than a real glass has, and the composition may really crystallise or unmix.", "cell": "Number 4 of 6. One cell's values scatter about the glass's.", "atoms_in_the_cell": {"Al": 9, "O": 66, "Ta": 17, "Ti": 5}, "structure": {"method": "A learned potential's quench, last relaxed in r²SCAN+rVV10 by our DFT code.", "cubic_cell_side_angstrom": 10.737, "positions_angstrom": {"Al": [[1.73, 4.89, 0.09], [10.23, 1.56, 6.51], [9.83, 8.77, 3.15], [1.06, 9.65, 5.94], [9.46, 8.04, 5.82], [9.84, 6.39, 8.13], [6.04, 5.3, 0.65], [9.27, 5.5, 4.82], [4.68, 1.62, 8.35]], "O": [[5.52, 1.82, 9.89], [4.31, 7.79, 5.2], [2.12, 9.46, 0.61], [7.97, 9.0, 5.72], [1.91, 3.06, 2.92], [7.21, 10.58, 10.73], [9.22, 2.27, 7.9], [4.82, 5.21, 4.93], [2.18, 5.63, 7.33], [5.46, 5.42, 9.77], [4.49, 10.49, 3.5], [6.75, 0.32, 4.56], [9.79, 8.24, 7.63], [10.12, 4.49, 8.34], [9.01, 7.3, 3.99], [6.86, 1.17, 2.29], [2.28, 10.64, 5.26], [6.98, 6.9, 0.72], [7.15, 3.97, 0.87], [0.89, 2.39, 7.54], [0.09, 8.17, 1.82], [2.16, 0.56, 2.63], [1.65, 4.01, 9.28], [1.96, 8.5, 6.91], [4.69, 2.16, 2.07], [4.51, 7.04, 7.79], [1.47, 1.89, 0.05], [8.26, 10.45, 8.1], [8.14, 5.84, 8.48], [0.08, 0.74, 9.4], [9.05, 2.66, 2.75], [3.12, 3.91, 0.63], [3.85, 2.03, 4.73], [6.14, 7.69, 3.69], [9.85, 6.34, 6.25], [6.67, 6.62, 6.37], [2.98, 5.42, 2.67], [8.57, 4.15, 5.95], [3.89, 3.07, 7.73], [6.4, 2.91, 4.63], [3.41, 8.07, 2.64], [9.4, 10.52, 3.17], [5.15, 9.69, 1.04], [1.02, 9.24, 9.3], [9.07, 2.71, 10.39], [2.07, 3.66, 5.49], [0.31, 1.8, 4.94], [10.72, 8.85, 4.82], [0.13, 4.14, 0.49], [8.68, 1.14, 5.63], [6.77, 8.04, 9.22], [6.0, 1.31, 7.25], [3.24, 0.54, 8.66], [8.92, 5.61, 1.89], [8.19, 8.55, 1.99], [2.03, 6.59, 0.3], [9.36, 8.96, 10.27], [0.0, 10.62, 6.95], [5.58, 5.76, 2.31], [6.47, 4.28, 7.41], [2.43, 6.34, 4.84], [3.58, 0.69, 0.53], [10.67, 5.0, 3.87], [7.59, 5.36, 4.11], [5.71, 9.55, 6.6], [10.57, 6.74, 9.69]], "Ta": [[1.96, 0.15, 9.95], [5.38, 1.46, 3.78], [5.7, 0.84, 0.71], [10.71, 2.79, 9.46], [7.54, 6.78, 2.62], [4.24, 6.58, 3.55], [2.04, 1.47, 4.33], [3.08, 7.13, 6.57], [7.63, 8.77, 0.09], [1.73, 4.74, 3.96], [6.25, 6.4, 8.41], [6.47, 4.55, 5.49], [2.23, 3.75, 7.45], [3.5, 9.82, 2.03], [0.73, 7.92, 0.08], [8.98, 3.8, 1.28], [7.2, 0.08, 6.56]], "Ti": [[2.83, 2.38, 1.37], [9.94, 9.86, 8.52], [6.24, 8.2, 5.54], [8.42, 1.1, 3.67], [8.42, 3.92, 7.74]]}}, "density": {"method": "The volume that VASP's r²SCAN+rVV10 gave after the learned potential's quench.", "known_error": "It was 4% from the measured density (root mean square) in 45 oxide glasses and dense films.", "g_per_cm3": 6.19}, "thermal_conductivity": {"method": "Calculated by the harmonic theory of Allen and Feldman, in r²SCAN+rVV10 without spin, by our plane-wave PAW DFT code. That relaxed the cell's atoms again at its volume, to 0.003 eV/Å, and found its force constants by perturbation theory, at 500 eV and Γ. They were interpolated to 4×4×4 wavevectors, with the long-ranged forces of the Born charges. A mode's diffusivity sums its couplings to the others by the heat flux, and we gave that sum's delta function a Gaussian's standard deviation of 1.3 meV, which is four spacings of the lower half of the modes. The modes have Bose–Einstein statistics, and the structure is frozen at every temperature. Anharmonicity, the long free paths of sound waves, any electrons' heat and a film's interfaces are left out.", "known_error": "It usually reads low, and it failed its check on films. For about 55 bulk oxide glasses at room temperature, it gave a median 0.8 of the measured value, and 0.65 to 1.1 for eight in ten. About a quarter of those were measured as diffusivities, which we multiplied by our own heat capacities. For 19 oxide and nitride films the median was 0.8 too, but that range was 0.5 to 1.6, and it predicted the changes between one laboratory's films no better than assuming none. In–Zn and In–Ga–Zn oxides read 0.45 to 0.75, and no oxide of Hf or Zr could be checked. Other temperatures are nearly unchecked, and the cold values can be much lower still, as Si₃N₄'s was at 100 K.", "at_300_k_w_per_m_k": 0.698, "along_x_y_and_z_at_300_k_w_per_m_k": [0.657, 0.704, 0.735], "by_temperature_w_per_m_k": {"100 K": 0.317, "150 K": 0.451, "200 K": 0.555, "250 K": 0.636, "300 K": 0.698, "400 K": 0.782, "500 K": 0.833, "600 K": 0.864}}, "dielectric_response": {"method": "Perturbation theory in r²SCAN+rVV10 by our DFT code, on a shifted 2×2×2 mesh, with the ions' part from the harmonic modes at Γ. One soft mode can dominate that part in a cell.", "known_error": "These weren't themselves checked against measurements. In 356 oxide cells both constants were a median 2% above those of a method in VASP, whose static constant erred by about 25% against measured oxides. That one was 1.6 to 1.8 times too high for five of nine films with much La or Zr, and only 0.4 to 0.6 of the four highest measured constants, those of Nb₂O₅, SrTa₂O₆, LaLuO₃ and a bismuth borate.", "electronic_dielectric_constant": 3.98, "static_dielectric_constant": 13.8, "mean_born_charges_e": {"Al": 3.29, "O": -2.25, "Ta": 5.65, "Ti": 4.58}}, "run_times": ["r²SCAN+rVV10 relaxation, perturbation theory with a field and Allen–Feldman sums in our DFT code (97 atoms): 411 s on 16 vCPUs (AMD EPYC)."]}